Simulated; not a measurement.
{"formula": "UMn2", "space_group": "Fd-3m", "property": "electric field gradients and quadrupole couplings", "method": {"name": "r²SCAN", "program": "dft", "known_error": "In our tests on 74 crystals, none a known magnet or with a U, 83 quadrupole couplings lay typically 10% from the measured ones, but small ones can be far off, and in four salts with nearly degenerate d orbitals Fe's Mössbauer splittings were mostly 1.6 to 3 times too large."}, "notes": ["The gradients are for atoms at rest. Vzz is the tensor's principal value of largest size. A coupling is the size of eQVzz/h, for the isotope's tabulated quadrupole moment Q (Stone, IAEA, INDC(NDS)-0833, 2021).", "Spin–orbit coupling is left out, which can move the gradients at and beside U. In our tests it moved some heavy elements' by next to nothing, and Bi's in Bi₂Se₃ by over half.", "The gradients are those of the magnetic state, whose order, uneven filling of the orbitals or slight distortion can give a site a gradient or an asymmetry that the structure's symmetry forbids. Where it makes a site's atoms differ, the largest is given. An NQR line leaves out the hyperfine field of that order, which would split it.", "The remaining notes are on the crystal's structure and ground state.", "A partly filled 5f shell has several states in r²SCAN, and a calculation can end in one that is up to 0.1 eV per atom above the lowest, with another gap and another ranking of the magnetic orders. In our tests, r²SCAN's volumes for metals with moments on uranium ran from 4% too small to 7% too large.", "DFT can miss strong correlation in the 5f bands of uranium, so the real states at the Fermi level may be quite different.", "r²SCAN can give a metal moments that are too large, or that the real one lacks, and can choose the wrong order.", "r²SCAN's large moments on Mn made several metals' volumes over 5% too large in our tests."], "caution": "The crystal's structure or ground state is in some doubt; see the notes after the results.", "structure": {"origin_choice": 2, "cell": {"a": 7.313}, "sites": [["U", "8a", 0.125, 0.125, 0.125], ["Mn", "16d", 0.5, 0.5, 0.5]], "relaxed_in": "r²SCAN", "starting_structure": "a measured one from the Crystallography Open Database"}, "values": {"sites": {"U": {"Vzz_1e21_V_per_m2": 0.0}, "Mn": {"Vzz_1e21_V_per_m2": -5.03, "asymmetry": 0.0, "Vzz_axis": "along ⟨111⟩", "isotope": "55Mn", "quadrupole_coupling_size_MHz": 40.1, "highest_NQR_line_MHz": 12.0}}}, "ground_state": {"method": "r²SCAN", "program": "dft", "energy_above_hull_meV_per_atom": 121, "magnetic_order": "ferrimagnetic"}, "notes_on_the_results": {"notes": ["Among the atoms of Mn, Vzz lies along 4 different directions.", "By Löwdin's projections, Mn's d orbitals hold 5.72 electrons, and dxy + dx²−y² − (dxz + dyz)/2 − dz² is −0.07, with z along the axis of Vzz. These counts move charge from anions to cations, so they compare only between sites with like neighbours, and to about 0.03 electron. A positive imbalance makes Vzz more positive, but uneven p orbitals, which aren't counted, often outweigh it.", "The remaining notes are on the crystal's structure and ground state.", "Its volume ends 6% larger than in the measured structure from which it began, which is beyond the usual error.", "The ground state's moments on uranium are the spins alone, without the orbital moments that spin–orbit coupling brings. The real moments on uranium, and their order, may be quite different, and in many such metals they vanish."]}, "run_times": {"this_property": ["r²SCAN single point with electric field gradients (6 atoms, 16×16×16 k-mesh, spin-polarised): 23 s on 16 vCPUs (AMD EPYC).", "r²SCAN single point with electric field gradients (6 atoms, 12×12×12 k-mesh, spin-polarised): 41 s on 4 vCPUs (AMD EPYC).", "r²SCAN single point (6 atoms, 1,024 k-points, spin-polarised): 33 s on 4 vCPUs (AMD EPYC).", "Together these used 11 vCPU-minutes."]}}